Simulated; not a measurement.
{"material": "amorphous Nb₀.₉Zr₀.₁O₂.₄₅ on GaN", "family": "amorphous insulators on GaN and silicon carbide", "design": {"channel": "GaN", "host": "Nb", "guest": "Zr", "share": 0.1, "nitrogen": 0}, "what": "one cell of amorphous Nb₀.₉Zr₀.₁O₂.₄₅", "formula": "Nb26Zr3O71", "method": "Quenched from the melt with the learned potential PET-MAD, which also gave the vibrations, and relaxed with its cell in r²SCAN (our DFT code). The gap with vibrations is from one snapshot, so its difference from the gap at rest is noisy. A gap is at Γ. It passes over one filled level for every 20 anions, and up to as many empty ones that are spread over fewer than ten atoms. Our DFT code is version 0.2.0, and VASP is version 6.6.1, in our patched build r10. PET-MAD gives forces in two ways, as the gradient of its energy and by a quicker direct prediction, which needn't agree with it. This cell was quenched with the gradient, and the glasses in the method's own check against measurements with the direct forces. The optical permittivity is from r²SCAN in VASP.", "check_against_measurements": {"summary": "Barriers for holes were compared with 18 photoemission values from three groups, mostly of simple oxides on GaN. A change of insulator within one group's values was 0.63 eV off, against 1.03 eV for predicting no change, but among the metal oxides alone it was hardly better than predicting no change. Barriers for electrons failed the same check (1.6 eV off, no better than no change), and oxynitrides, the interface's own dipole and the other properties are unchecked.", "properties": {"barrier for holes": {"bar": "missed, with an error in a change of 0.63 eV, where 0.5 was allowed and predicting no change gives 1.03", "least_change_taken_as_resolved": "0.65 eV"}}, "failed": {"barrier for electrons": "an error in a change of 1.63 eV, against a bar of 0.50 and 1.60 for predicting no change"}}, "known_limit": "Against 12 measured cases on GaN and SiC, ten of this method's conduction edges were within about 0.8 eV, as often high as low. MgO's was about 3 eV too low, and that of an oxide of Al and Ti 1.5 eV too high. So a change in the barrier for electrons between insulators was no better than predicting none.", "caveats": ["By our own rule, a cell is partly crystallised if its cations' strongest Bragg peak is over half a perfect crystal's. Glassy ones have 0.15 to 0.4 of it, and some lie between.", "The hybrid's gaps of these glasses can miss those of real films by about 2 eV either way. Silica's is 9.9 eV against a measured 8.9 (Afanas'ev and Stesmans, 2000), and MgO's barriers on GaN are 2.3 eV for holes and 0.1 for electrons, against a measured 1.2 and 2.8 (Supardan and colleagues, 2019)."], "quench_ps": 13.8, "partly_crystallised": false, "density_g_cm3": 3.887, "optical_permittivity_zz": 3.967, "gap_ev": {"r2scan": 3.458, "hse06": 4.475, "dielectric_dependent_pbe0": 5.256, "dielectric_dependent_pbe0_with_vibrations": 5.011}, "cations": {"Nb": {"anions_around": 5.346, "median_bond_angstrom": 1.936}, "Zr": {"anions_around": 5.333, "median_bond_angstrom": 2.059}}, "largest_force_left_ev_angstrom": 0.045, "structure_from_learned_potential": {"lattice_angstrom": [[11.826, 0.0, 0.0], [0.0, 11.826, 0.0], [0.0, 0.0, 11.826]], "sites_fractional": [["Nb", 0.3788, 0.5338, 0.9829], ["Nb", 0.7583, 0.6757, 0.6439], ["Nb", 0.1407, 0.4653, 0.7834], ["Zr", 0.4906, 0.0154, 0.2263], ["Zr", 0.2199, 0.5611, 0.4995], ["O", 0.7077, 0.5388, 0.1062], ["O", 0.2932, 0.8531, 0.477], ["Nb", 0.5317, 0.0724, 0.5324], ["O", 0.8668, 0.6619, 0.7688], ["O", 0.0823, 0.7555, 0.0162], ["O", 0.4542, 0.9606, 0.5998], ["O", 0.2154, 0.4715, 0.6455], ["O", 0.644, 0.7015, 0.9453], ["Nb", 0.7178, 0.1607, 0.1291], ["O", 0.2694, 0.5874, 0.1015], ["O", 0.5684, 0.2031, 0.6262], ["O", 0.6754, 0.9989, 0.544], ["O", 0.0026, 0.1203, 0.3144], ["O", 0.0846, 0.6009, 0.8432], ["O", 0.1286, 0.7062, 0.4805], ["O", 0.4301, 0.7844, 0.7241], ["O", 0.172, 0.021, 0.4353], ["Nb", 0.9685, 0.7075, 0.8802], ["O", 0.9989, 0.4453, 0.7029], ["Nb", 0.3094, 0.9301, 0.9693], ["O", 0.7811, 0.3147, 0.7154], ["Nb", 0.9571, 0.2122, 0.1971], ["Nb", 0.6104, 0.4511, 0.195], ["O", 0.8247, 0.8303, 0.6183], ["O", 0.7313, 0.079, 0.7604], ["O", 0.7227, 0.681, 0.4814], ["O", 0.9916, 0.9117, 0.4537], ["O", 0.9223, 0.02, 0.8408], ["O", 0.4561, 0.4829, 0.1766], ["O", 0.8746, 0.1605, 0.0694], ["Zr", 0.7502, 0.5175, 0.4248], ["Nb", 0.6371, 0.7644, 0.325], ["O", 0.6252, 0.6082, 0.3042], ["O", 0.1519, 0.8232, 0.2651], ["O", 0.4355, 0.6686, 0.9331], ["Nb", 0.6645, 0.2134, 0.7503], ["O", 0.3208, 0.3379, 0.0687], ["O", 0.3527, 0.2154, 0.8958], ["O", 0.1384, 0.3398, 0.8833], ["O", 0.4606, 0.9036, 0.9279], ["Nb", 0.3007, 0.418, 0.2317], ["Nb", 0.7763, 0.9615, 0.8833], ["Nb", 0.7572, 0.6842, 0.0485], ["O", 0.8995, 0.6248, 0.0047], ["O", 0.6312, 0.3066, 0.1186], ["Nb", 0.0688, 0.9886, 0.7877], ["O", 0.2169, 0.9216, 0.845], ["O", 0.8387, 0.8242, 0.9485], ["Nb", 0.279, 0.1512, 0.3925], ["O", 0.6523, 0.883, 0.8145], ["O", 0.7968, 0.2039, 0.2554], ["O", 0.8554, 0.3787, 0.465], ["O", 0.0252, 0.8321, 0.797], ["O", 0.6526, 0.4022, 0.3361], ["Nb", 0.4141, 0.7939, 0.5583], ["Nb", 0.8992, 0.3589, 0.6127], ["O", 0.785, 0.521, 0.6034], ["O", 0.4881, 0.1413, 0.0935], ["O", 0.5334, 0.7852, 0.4594], ["O", 0.3322, 0.0515, 0.279], ["O", 0.3026, 0.5145, 0.3595], ["Nb", 0.4608, 0.2635, 0.9939], ["O", 0.7319, 0.7622, 0.1796], ["Nb", 0.8159, 0.9339, 0.4982], ["O", 0.2882, 0.5018, 0.8644], ["O", 0.0992, 0.2152, 0.1002], ["O", 0.2705, 0.0661, 0.0308], ["O", 0.9879, 0.2337, 0.5952], ["O", 0.3554, 0.6484, 0.5565], ["O", 0.5876, 0.2385, 0.8845], ["O", 0.075, 0.4816, 0.4325], ["O", 0.1499, 0.4183, 0.2164], ["O", 0.6595, 0.038, 0.1985], ["O", 0.2905, 0.8261, 0.0857], ["Nb", 0.1708, 0.7179, 0.1322], ["Nb", 0.0343, 0.1065, 0.4855], ["Nb", 0.1937, 0.2149, 0.9747], ["O", 0.0696, 0.6237, 0.2173], ["O", 0.074, 0.0286, 0.639], ["O", 0.3301, 0.2831, 0.3051], ["O", 0.1424, 0.2241, 0.446], ["O", 0.8733, 0.0842, 0.4967], ["O", 0.9438, 0.3672, 0.2206], ["O", 0.6242, 0.6829, 0.7161], ["Nb", 0.1382, 0.8513, 0.4174], ["Nb", 0.5338, 0.7789, 0.8419], ["O", 0.7135, 0.0461, 0.9905], ["Nb", 0.012, 0.4961, 0.2929], ["O", 0.8709, 0.5651, 0.323], ["O", 0.3762, 0.1545, 0.5087], ["O", 0.7562, 0.8721, 0.3681], ["O", 0.5365, 0.0743, 0.3757], ["O", 0.1205, 0.12, 0.873], ["O", 0.4956, 0.4271, 0.9649], ["O", 0.5267, 0.8483, 0.2467]]}, "structure_after_r2scan": {"lattice_angstrom": [[11.863, 0.338, 0.191], [0.338, 12.064, 0.236], [0.191, 0.236, 11.435]], "sites_fractional": [["Nb", 0.3834, 0.5331, 0.9842], ["Nb", 0.7708, 0.6774, 0.6409], ["Nb", 0.1532, 0.4568, 0.7831], ["Zr", 0.5013, 0.0275, 0.2321], ["Zr", 0.2178, 0.5733, 0.5005], ["O", 0.7139, 0.5318, 0.11], ["O", 0.2787, 0.8629, 0.502], ["Nb", 0.5094, 0.0733, 0.5553], ["O", 0.8714, 0.6569, 0.7685], ["O", 0.0753, 0.7456, 0.0175], ["O", 0.4459, 0.9557, 0.621], ["O", 0.2294, 0.4658, 0.6417], ["O", 0.6485, 0.6986, 0.9548], ["Nb", 0.7003, 0.1711, 0.1147], ["O", 0.2624, 0.5783, 0.1058], ["O", 0.5562, 0.1933, 0.6545], ["O", 0.6635, 0.0039, 0.5581], ["O", 0.9802, 0.1246, 0.2997], ["O", 0.0839, 0.5907, 0.834], ["O", 0.1232, 0.7182, 0.4974], ["O", 0.431, 0.7721, 0.7347], ["O", 0.165, 0.0254, 0.4177], ["Nb", 0.9741, 0.7003, 0.8799], ["O", 0.0098, 0.4256, 0.7044], ["Nb", 0.3096, 0.9082, 0.9632], ["O", 0.7802, 0.3132, 0.6878], ["Nb", 0.936, 0.2224, 0.1777], ["Nb", 0.6074, 0.4582, 0.2011], ["O", 0.8239, 0.8283, 0.6132], ["O", 0.7492, 0.0787, 0.7636], ["O", 0.729, 0.6875, 0.4733], ["O", 0.9836, 0.921, 0.4449], ["O", 0.93, 0.0014, 0.8598], ["O", 0.458, 0.5037, 0.1714], ["O", 0.8549, 0.1753, 0.046], ["Zr", 0.753, 0.5269, 0.4163], ["Nb", 0.6382, 0.7705, 0.3295], ["O", 0.6212, 0.6184, 0.3065], ["O", 0.1527, 0.8147, 0.2701], ["O", 0.4409, 0.6637, 0.9363], ["Nb", 0.6759, 0.2122, 0.7513], ["O", 0.3484, 0.3545, 0.0858], ["O", 0.3575, 0.2189, 0.9103], ["O", 0.1536, 0.3268, 0.8771], ["O", 0.4646, 0.893, 0.9301], ["Nb", 0.3025, 0.427, 0.2398], ["Nb", 0.777, 0.9524, 0.8872], ["Nb", 0.7669, 0.6754, 0.0564], ["O", 0.9081, 0.6112, 0.0099], ["O", 0.6064, 0.3206, 0.1226], ["Nb", 0.0677, 0.9725, 0.7797], ["O", 0.2165, 0.9072, 0.836], ["O", 0.8405, 0.8092, 0.9496], ["Nb", 0.2745, 0.1572, 0.391], ["O", 0.6582, 0.8806, 0.8144], ["O", 0.7809, 0.2363, 0.2341], ["O", 0.8875, 0.3993, 0.4375], ["O", 0.0274, 0.82, 0.7842], ["O", 0.6511, 0.4124, 0.3494], ["Nb", 0.4053, 0.7921, 0.569], ["Nb", 0.9112, 0.3677, 0.6026], ["O", 0.8027, 0.5237, 0.5948], ["O", 0.5143, 0.1448, 0.0918], ["O", 0.5262, 0.7909, 0.4622], ["O", 0.3368, 0.0729, 0.2664], ["O", 0.3027, 0.5346, 0.3551], ["Nb", 0.4662, 0.2753, 0.9963], ["O", 0.745, 0.7578, 0.1857], ["Nb", 0.8013, 0.9451, 0.499], ["O", 0.2851, 0.5037, 0.8704], ["O", 0.0894, 0.2023, 0.0819], ["O", 0.2733, 0.0461, 0.02], ["O", 0.983, 0.2329, 0.5769], ["O", 0.3526, 0.6523, 0.5575], ["O", 0.6176, 0.2374, 0.901], ["O", 0.0767, 0.4917, 0.451], ["O", 0.1526, 0.4154, 0.235], ["O", 0.6713, 0.0617, 0.2209], ["O", 0.2832, 0.8062, 0.0809], ["Nb", 0.1603, 0.7053, 0.1416], ["Nb", 0.0209, 0.107, 0.4659], ["Nb", 0.1898, 0.1865, 0.9579], ["O", 0.068, 0.615, 0.2345], ["O", 0.0609, 0.0207, 0.6282], ["O", 0.3382, 0.2967, 0.3275], ["O", 0.1288, 0.2248, 0.4172], ["O", 0.861, 0.089, 0.4954], ["O", 0.9529, 0.3699, 0.206], ["O", 0.6348, 0.6841, 0.7155], ["Nb", 0.1321, 0.8587, 0.4223], ["Nb", 0.5461, 0.7737, 0.8447], ["O", 0.711, 0.027, 0.0031], ["Nb", 0.0055, 0.4813, 0.31], ["O", 0.8684, 0.5716, 0.3013], ["O", 0.3508, 0.1469, 0.5279], ["O", 0.7458, 0.8835, 0.3699], ["O", 0.5217, 0.0737, 0.3935], ["O", 0.1221, 0.1081, 0.851], ["O", 0.4983, 0.4262, 0.9385], ["O", 0.5362, 0.8632, 0.2405]]}, "run_times": ["r²SCAN and HSE06 on the channel's crystal in our DFT code (4 atoms): 11 s on 16 vCPUs (Intel Xeon).", "melt and quench of the insulator on the channel with PET-MAD, 10 runs (284 atoms): 733 to 1,708 s each on 16 vCPUs (AMD EPYC, Intel Xeon).", "r²SCAN relaxation of the stack in our DFT code, 10 runs (374 atoms): 460 to 1,990 s each on 16 vCPUs (Intel Xeon).", "melt, quench and vibrations of the glass with PET-MAD, on its energy's gradient, 6 runs (100 atoms): 3,254 to 3,373 s each on 4 vCPUs (AMD EPYC).", "r²SCAN relaxation of the glass in our DFT code, 6 runs (100 atoms): 130 to 1,316 s each on 16 vCPUs (AMD EPYC, Intel Xeon).", "levels of the glass in our DFT code, once with HSE06 and twice with dielectric-dependent PBE0, 6 runs (100 atoms): 239 to 862 s each on 16 vCPUs (AMD EPYC, Intel Xeon)."]}